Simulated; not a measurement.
{"formula": "Y3Ru2Al9", "space_group": "Immm", "property": "orbital make-up of the electronic states", "method": {"name": "r²SCAN, with Löwdin's projections of the states", "program": "our DFT code", "known_error": "In our tests on 61 crystals, our DFT code and VASP agreed within 0.05 eV on a centre and 1 point on a share nine times in ten, but another choice of orbitals often changes a share by 10 to 60% of itself, and typically moves a centre by 0.1 eV, or by 0.3 for an early metal's d and 0.7 for a metal's p."}, "notes": ["Our DFT code projects the states on free atoms' orbitals, made orthogonal by Löwdin's method, and our own script averages over energy, so counts and shares are approximate.", "A shell's centre is the mean energy of the middle 80% of its filled states, over all its element's atoms, and its marks are the means around their 10% and 90% points. Its count includes its share of the bonds, so a formally empty shell has one too.", "Energies are from the Fermi level, and states are counted down to −12 eV, or −17 for Y 4d and Al 3p. A shell may have gaps between its marks, so its centre is a mean and needn't be a level. Weight in a distant band can pull a mark far out, and the centre too.", "Densities of states are of both spins, and are converged to about 5%, except beside narrow peaks and in dips. Those at the Fermi level are averaged over about 0.1 eV, so beside a steep edge they take in its tail.", "The rest of the states lies in shells that aren't named, such as most elements' outer s, or in no orbital, as between the atoms. Most metals' empty p shells aren't projected on, so their neighbours' counts and shares take in part of that weight.", "The d shell of Y is wide enough to take in part of the neighbours' states, so its weight in the filled states and at the Fermi level can be too high."], "structure": {"cell": {"a": 4.309, "b": 9.543, "c": 12.427}, "sites": [["Y", "2a", 0, 0, 0], ["Y", "4i", 0, 0, 0.2978], ["Ru", "4h", 0, 0.1733, 0.5], ["Al", "2d", 0.5, 0, 0.5], ["Al", "8l", 0, 0.2837, 0.1254], ["Al", "8l", 0, 0.3599, 0.3504]], "relaxed_in": "r²SCAN", "starting_structure": "a calculated one from the Alexandria database"}, "values": {"filled_shells": {"Y 4d": {"electrons_per_atom": 2.2, "centre_eV": -2.18, "lower_mark_eV": -5.9, "upper_mark_eV": -0.4}, "Ru 4d": {"electrons_per_atom": 7.6, "centre_eV": -2.25, "lower_mark_eV": -4.3, "upper_mark_eV": -0.8}, "Al 3p": {"electrons_per_atom": 2.2, "centre_eV": -3.07, "lower_mark_eV": -6.8, "upper_mark_eV": -0.7}}, "states_at_the_fermi_level_per_eV_per_atom": 0.45, "mean_states_per_eV_per_atom_in_ranges_from_the_fermi_level": {"−1.5 to 0 eV": 0.61, "−0.3 to 0 eV": 0.36, "0 to 0.3 eV": 0.34, "0 to 1.5 eV": 0.31}, "shares_at_the_fermi_level_percent": {"Al 3p": 36, "Ru 4d": 28, "Y 4d": 28, "the rest": 8}, "states_at_the_fermi_level_per_eV_per_atom_of_its_element": {"Y 4d": 0.58, "Ru 4d": 0.88, "Al 3p": 0.25}}, "ground_state": {"method": "r²SCAN", "program": "our DFT code", "energy_above_hull_meV_per_atom": 62, "magnetic_order": "none"}, "notes_on_the_results": {"notes": ["Within 1.5 eV of the Fermi level the density of states, per eV and atom and averaged over about 0.1 eV, is highest (0.86) at −1.05 eV. Within 1.5 eV of the Fermi level it is lowest (0.21) at +0.90 eV."]}, "run_times": {"this_property": ["Our DFT code, r²SCAN single point with density of states (14 atoms, 9×9×9 k-mesh, 17×17×17 k-mesh for the density of states): 75 s on 16 vCPUs (AMD EPYC)."]}}